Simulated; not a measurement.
{"formula": "NaCo(SO4)2", "space_group": "C2/m", "property": "orbital make-up of the electronic states", "method": {"name": "r²SCAN+U (U = 2.3 eV on Co), with Löwdin's projections of the states", "program": "our DFT code", "known_error": "In our tests on eleven compounds of Cr to Ni, VASP's U, which acts on other orbitals than our DFT code's, gave the d states 1 to 9 points more of the valence edge, in one made the lowest empty state another band's, and moved the d states' centre up by up to 0.4 eV and the anion's p down by up to 0.6 in the five where those were compared, while another choice of orbitals often changes a share by 10 to 60% of itself."}, "notes": ["Our DFT code projects the states on free atoms' orbitals, made orthogonal by Löwdin's method, and our own script averages over energy, so counts and shares are approximate.", "A shell's centre is the mean energy of the middle 80% of its filled states, over all its element's atoms, and its marks are the means around their 10% and 90% points. Its count includes its share of the bonds, so a formally empty shell has one too.", "What a shell has below the lowest energy that is counted, as in the 2s bands of N, O and F, is left out, so its count can be short.", "Energies are from the valence-band top, and states are counted down to −12 eV. A shell may have gaps between its marks, so its centre is a mean and needn't be a level. Weight in a distant band can pull a mark far out, and the centre too.", "The U lowers the filled states of the shell that it acts on and raises the empty ones, so these figures depend on its size.", "The shares of the highest filled and the lowest empty state are means over any states that are degenerate with them. Those within 0.3 eV can differ, since a flatter band nearby can outweigh that state.", "The rest of the states lies in shells that aren't named, such as most elements' outer s, or in no orbital, as between the atoms. Most metals' empty p shells aren't projected on, so their neighbours' counts and shares take in part of that weight.", "The remaining notes are on the crystal's structure and ground state.", "In our tests on oxides, the gap in r²SCAN with a U missed measured ones by 0.5 eV on average, and was about as often too wide as too narrow.", "r²SCAN+U can choose the wrong magnetic order, or give one to a crystal that really has none."], "caution": "The crystal's structure or ground state is in some doubt; see the notes after the results.", "values": {"filled_shells": {"Co 3d": {"electrons_per_atom": 6.8, "centre_eV": -4.78, "lower_mark_eV": -7.6, "upper_mark_eV": -1.4}, "S 3p": {"electrons_per_atom": 1.2, "centre_eV": -6.2, "lower_mark_eV": -7.7, "upper_mark_eV": -3.2}, "O 2p": {"electrons_per_atom": 4.9, "centre_eV": -3.04, "lower_mark_eV": -7.4, "upper_mark_eV": -0.5}}, "shares_within_0.3_eV_of_the_valence_band_top_percent": {"O 2p": 95, "Co 3d": 4, "the rest": 1}, "shares_within_0.3_eV_of_the_conduction_band_bottom_percent": {"Co 3d": 72, "O 2p": 27, "S 3p": 1, "the rest": 1}, "shares_of_the_highest_filled_state_percent": {"O 2p": 95, "Co 3d": 4, "the rest": 1}, "shares_of_the_lowest_empty_state_percent": {"Co 3d": 79, "O 2p": 19, "S 3p": 1, "the rest": 1}}, "structure": {"cell": {"a": 7.946, "b": 5.191, "c": 7.025, "beta": 92.21}, "sites": [["Na", "2a", 0, 0, 0], ["Co", "2c", 0, 0, 0.5], ["S", "4i", 0.361, 0, 0.719], ["O", "4i", 0.2423, 0, 0.5505], ["O", "4i", 0.2813, 0, 0.8995], ["O", "8j", 0.0294, 0.2665, 0.2954]], "relaxed_in": "r²SCAN+U (U = 2.3 eV on Co)", "starting_structure": "a calculated one, made by putting other elements into a structure from the Materials Project or the Crystallography Open Database and relaxing it with the learned potential PET-OMat"}, "ground_state": {"method": "r²SCAN+U", "program": "our DFT code", "energy_above_hull_meV_per_atom": 13, "magnetic_order": "antiferromagnetic", "kind_of_order_is_decided_in_this_method": false}, "notes_on_the_results": {"notes": ["The remaining notes are on the crystal's structure and ground state.", "The electrons with a U may settle in several states, and this is the lowest that a search found in this cell."]}, "run_times": {"this_property": ["Our DFT code, r²SCAN+U single point with density of states (24 atoms, 96 k-points, 672-point k-mesh for the density of states, spin-polarised): 2.2 min on 16 vCPUs (Intel Xeon)."]}}